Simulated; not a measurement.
{"property": "hyperfine couplings of a paramagnetic defect, as ESR and ENDOR would see them", "host": "crystalline InGaZnO₄, with Ga and Zn ordered in rows", "formula": "InGaZnO4", "defect": "Si on a site of Ga next to a vacancy of Ga", "symbol": "Si_Ga–v_Ga", "charge": -1, "spin_S": "1/2", "method": "Every coupling is calculated by DFT, and not measured, in the plane-wave PAW program VASP 6.6.1 (a patched build), with the tensors as in Szász, Hornos, Marsman and Gali (Phys. Rev. B 88, 075202). Each is under its method's name: the screened hybrid HSE06; DD-PBE0, an unscreened hybrid with a share of 1/ε∞ = 0.247 of exact exchange (with ε∞ from r²SCAN in our DFT code); the meta-GGA r²SCAN; or the GGA PBEsol. With less exact exchange a trapped carrier tends to spread further. The cell has 168 sites, on r²SCAN's lattice from our DFT code, with the Γ point alone, a cutoff of 405 eV and the PAW files Ga_d_GW, In_d, O, Si_GW and Zn_GW. The starting structure and the spin came from an earlier search over sites, shapes and spins, in r²SCAN and HSE06 in our DFT code. HSE06 relaxed it at that spin, aiming at forces under 0.05 eV/Å. Each method was then made self-consistent at that one structure and spin, from HSE06's orbitals. The contact term includes VASP's perturbative term for the core's polarisation at O, which VASP finds with a GGA's potential in every method. It leaves out the frozen core's polarisation at Ga, In, Si and Zn. The calculation is scalar-relativistic, with no spin–orbit coupling, and so has no g shift and no orbital term. It has no vibrations either. Nuclear spins, moments and abundances are from EasySpin's table, after Stone (IAEA INDC(NDS)-0658 and 0650). For Zn the quadrupole moment is from Stone's later table (INDC(NDS)-0833).", "lab_check": "For nuclei other than transition-metal guests' own, the method passed its check against 73 measured couplings of 45 centres: HSE06's median error in a coupling's size was 7%, with 65 within 30%. DD-PBE0's was 7%, r²SCAN's 10% and PBEsol's 19%. HSE06's median error in 16 measured quadrupole couplings' sizes was 8%, and 58 of 71 centres had the point group of their source's model. Signs weren't checked, and many of the measured values were read from abstracts or from others' tables. Another 8 measured centres have no finished calculation.", "known_error": "In tests in HSE06 on a few centres, the largest coupling of the atom with the most spin changed by up to 7% in a cell twice as large (5 centres, in SiC, AlN, Si₃N₄ and HfO₂), by up to 3% with a higher cutoff and finer grids (9 centres), and by under 1% when relaxed further (10). In the first two of those tests, weaker couplings changed by up to 11% and 6%. All of those were at the Γ point. For five more centres in smaller cells of InGaZnO₄, In₂O₃ and ZnO, three of them at a mean-value point, the higher cutoff and finer grids changed none by over 4%. In narrower gaps the spin reaches further, and the errors are larger: for Se⁺ in Si, in PBEsol, 512 sites on a mesh changed the nearest Si's coupling by about 20%, and a weaker one by over a factor of two. Each PAW file was tested on a few small radicals or free ions, against all-electron X2C in PySCF in the same functional, with the coupling's operator by our own code. Each isotope below has VASP's error in a for the worst test with s-like spin, and for the worst with pure p or d spin, whose a comes from polarisation alone, where there was such a test. Those errors are percentages of the all-electron HSE06 value, and a positive one lies on the side away from zero. With p or d spin, much of r²SCAN's and PBEsol's difference from HSE06 in a is this error in the core's treatment, so b and the atoms' spins compare the functionals more fairly. The field gradients weren't tested in that way. Quadrupole couplings of B, Zn, Ga, Ge and In may be somewhat off. Searching 61 defects again, with three times the random moves, found a lower state at 7 of their 183 stable charges (4%).", "definitions": "Couplings are for H = S·A·I, with the state's whole spin S, and include the sign of the isotope's magnetic moment. The isotropic part a is the contact term. The axial part b is half of the dipolar principal value of largest size, so an axial tensor has a + 2b along its axis and a − b across it. At g = 2, 28.0 MHz splits a line by 1 mT. Vzz is the electric field gradient's principal value of largest size, and η is |Vxx − Vyy|/|Vzz|. In the methods other than HSE06, b and Vzz are from the principal values whose axes lie nearest to HSE06's. An atom's spin is the net spin, in electrons, of all the space that is nearer to it than to any other atom, so a vacancy's is shared among its neighbours. The parts by angular momentum are those within its PAW sphere, which misses much of a diffuse orbital and can take in some of a neighbour's. Places are in Å from the defect's middle. They and the axes are in the Cartesian frame of the primitive cell below. A small v is a vacancy.", "notes": ["In the search this charge was never the lowest, at any Fermi level in the gap, so it would be seen only out of equilibrium, as after light or irradiation.", "The a of Zn is rough here, as it leaves out the core's polarisation. VASP's term for that is 16% of it in PBEsol."], "structure_in_HSE06": {"in_words": "One Si lies on a 5-fold site of Ga, with 4 O at 1.60 to 1.68 Å. A 5-fold site of Ga is empty, 3.39 Å from the Si.", "atoms_as_element_x_y_z_spin": ["Si 0.83 -1.48 0.13 0.00", "O -0.56 -0.90 -0.43 0.00", "O 2.20 -0.65 -0.25 0.00", "O 0.79 -1.43 1.81 0.00", "O 0.95 -3.11 -0.24 0.00", "O 0.95 2.50 -0.61 0.00", "O -2.61 2.59 -0.41 0.81", "O -0.88 1.46 2.00 0.02", "O -0.78 1.46 -2.72 0.01", "O 0.94 -1.42 -2.65 0.00", "Ga 0.80 2.39 -2.47 0.00"]}, "spin_on_all_atoms_by_element": {"HSE06": {"Ga": -0.01, "In": 0.0, "O": 0.99, "Si": 0.0, "Zn": 0.02}, "DD-PBE0": {"Ga": -0.01, "In": 0.0, "O": 0.99, "Si": 0.0, "Zn": 0.02}, "r²SCAN": {"Ga": -0.01, "In": 0.0, "O": 0.95, "Si": 0.0, "Zn": 0.06}, "PBEsol": {"Ga": -0.01, "In": 0.0, "O": 0.92, "Si": 0.0, "Zn": 0.09}}, "isotopes": {"²⁹Si": {"I": "1/2", "γ/2π_MHz/T": -8.465, "natural_abundance_percent": 4.6832, "tests_on_radicals": {"with s-like spin": {"all_electron_a_in_HSE06_MHz": -416, "VASP's_error_percent": {"HSE06": 1, "r²SCAN": -5, "PBEsol": 2}}, "with pure p spin": {"all_electron_a_in_HSE06_MHz": -145, "VASP's_error_percent": {"HSE06": 3, "r²SCAN": -15, "PBEsol": 8}}, "VASP's_error_in_b_in_HSE06_percent": -1}}, "¹⁷O": {"I": "5/2", "γ/2π_MHz/T": -5.774, "Q_barn": -0.0256, "natural_abundance_percent": 0.038, "tests_on_radicals": {"with s-like spin": {"all_electron_a_in_HSE06_MHz": -275, "VASP's_error_percent": {"HSE06": 3, "r²SCAN": 15, "PBEsol": 6}}, "with pure p spin": {"all_electron_a_in_HSE06_MHz": -58.8, "VASP's_error_percent": {"HSE06": 5, "r²SCAN": 69, "PBEsol": 19}}, "VASP's_error_in_b_in_HSE06_percent": 2}}, "⁶⁹Ga": {"I": "3/2", "γ/2π_MHz/T": 10.248, "Q_barn": 0.171, "natural_abundance_percent": 60.108, "tests_on_radicals": {"with s-like spin": {"all_electron_a_in_HSE06_MHz": 1783, "VASP's_error_percent": {"HSE06": -1, "r²SCAN": -3, "PBEsol": 0}}, "with pure p spin": {"all_electron_a_in_HSE06_MHz": -310, "VASP's_error_percent": {"HSE06": 22, "r²SCAN": 31, "PBEsol": 5}}, "VASP's_error_in_b_in_HSE06_percent": -2}}, "⁶⁷Zn": {"I": "5/2", "γ/2π_MHz/T": 2.669, "Q_barn": 0.122, "natural_abundance_percent": 4.1, "tests_on_radicals": {"with s-like spin": {"all_electron_a_in_HSE06_MHz": 577, "VASP's_error_percent": {"HSE06": -2, "r²SCAN": -1, "PBEsol": 0}}, "VASP's_error_in_b_in_HSE06_percent": 3}}, "¹¹⁵In": {"I": "9/2", "γ/2π_MHz/T": 9.386, "Q_barn": 0.77, "natural_abundance_percent": 95.71, "tests_on_radicals": {"with s-like spin": {"all_electron_a_in_HSE06_MHz": 3007, "VASP's_error_percent": {"HSE06": -3, "r²SCAN": 0, "PBEsol": 1}}, "with pure p spin": {"all_electron_a_in_HSE06_MHz": -489, "VASP's_error_percent": {"HSE06": -3, "r²SCAN": 2, "PBEsol": -2}}, "VASP's_error_in_b_in_HSE06_percent": 0}}}, "about_the_shells": "No symmetry was imposed on the runs. The approximate point group has those of the crystal's operations that keep the nearby atoms within 0.07 Å (0.2 Å in a flexible network, if its bonds match), and the main spins and their couplings within 15%, in HSE06 or on a mesh if one was run. Spins and tensors are averaged over it, since the supercell and its k-point often have less symmetry than the defect. Where they split like nuclei by more than that, the group found is too low. A shell is the nuclei of one element that lie about as far from the defect's middle and whose principal values match within about 5% of the largest, by symmetry or by chance. Its values are their mean, and its place, neighbours and axis are those of one of them. Only the defect's own atoms, those with the most spin and the most strongly coupled are given, and none that lies nearly as close to the defect's image in the next cell. The values are for one frozen structure, whose spin can be gathered on fewer atoms than ESR finds. A real centre that hops or tunnels between like distortions shows their average, and one on another of the host's sites may differ.", "approximate_point_group": "C1", "shells": [{"nucleus": "²⁹Si", "count": 1, "role": "the defect's own", "place_Å": "0.83 -1.48 0.13", "from_the_nearest_atom_with_the_most_spin_Å": 5.35, "neighbours": "4 O at 1.60 to 1.68 Å", "spin_on_each_atom": {"HSE06": 0.0, "DD-PBE0": 0.0, "r²SCAN": 0.0, "PBEsol": 0.0}, "isotropic_a_MHz": {"HSE06": 0.03, "DD-PBE0": 0.02, "r²SCAN": 0.09, "PBEsol": 0.19}, "axial_b_MHz": {"HSE06": -0.08, "DD-PBE0": -0.09, "r²SCAN": -0.08, "PBEsol": -0.07}, "principal_values_in_HSE06_MHz": [-0.14, 0.13, 0.1], "axis_of_b_in_HSE06": "-0.64 0.75 -0.15"}, {"nucleus": "¹⁷O", "count": 1, "role": "the one with the most spin in HSE06", "place_Å": "-2.61 2.59 -0.41", "neighbours": "1 Ga at 1.89 Å and 1 Zn at 2.00 Å", "spin_on_each_atom": {"HSE06": 0.807, "DD-PBE0": 0.808, "r²SCAN": 0.658, "PBEsol": 0.495}, "spin_in_its_sphere_in_HSE06": {"s": 0.012, "p": 0.656}, "isotropic_a_MHz": {"HSE06": -45.3, "DD-PBE0": -44.6, "r²SCAN": -82.2, "PBEsol": -20.5}, "core's_part_of_a_in_HSE06_MHz": 105, "axial_b_MHz": {"HSE06": -122, "DD-PBE0": -122, "r²SCAN": -101, "PBEsol": -74.0}, "principal_values_in_HSE06_MHz": [-288, 76.9, 75.8], "axis_of_b_in_HSE06": "0.30 -0.29 0.91", "quadrupole_coupling_eQVzz/h_MHz": {"HSE06": -13.2, "DD-PBE0": -13.3, "r²SCAN": -10.3, "PBEsol": -7.06}, "η_in_HSE06": 0.44}, {"nucleus": "⁶⁹Ga", "count": 1, "place_Å": "-2.48 4.44 -0.07", "from_the_nearest_atom_with_the_most_spin_Å": 1.89, "neighbours": "5 O at 1.85 to 2.20 Å", "spin_on_each_atom": {"HSE06": -0.01, "DD-PBE0": -0.01, "r²SCAN": -0.01, "PBEsol": -0.006}, "spin_in_its_sphere_in_HSE06": {"s": -0.005, "p": -0.01, "d": 0.001}, "isotropic_a_MHz": {"HSE06": -91.1, "DD-PBE0": -90.4, "r²SCAN": -85.1, "PBEsol": -71.4}, "axial_b_MHz": {"HSE06": -0.85, "DD-PBE0": -0.84, "r²SCAN": -0.96, "PBEsol": -0.45}, "principal_values_in_HSE06_MHz": [-92.8, -90.9, -89.6], "axis_of_b_in_HSE06": "0.02 0.91 0.42", "quadrupole_coupling_eQVzz/h_MHz": {"HSE06": -14.4, "DD-PBE0": -14.4, "r²SCAN": -13.4, "PBEsol": -12.9}, "η_in_HSE06": 0.15}, {"nucleus": "¹⁷O", "count": 1, "place_Å": "-2.47 4.32 -2.27", "from_the_nearest_atom_with_the_most_spin_Å": 2.55, "neighbours": "2 Ga at 1.89 to 2.20 Å and 2 Zn at 1.98 to 1.99 Å", "spin_on_each_atom": {"HSE06": 0.087, "DD-PBE0": 0.087, "r²SCAN": 0.093, "PBEsol": 0.089}, "spin_in_its_sphere_in_HSE06": {"s": 0.004, "p": 0.079}, "isotropic_a_MHz": {"HSE06": -25.4, "DD-PBE0": -25.3, "r²SCAN": -24.8, "PBEsol": -14.2}, "core's_part_of_a_in_HSE06_MHz": 12.7, "axial_b_MHz": {"HSE06": -15.4, "DD-PBE0": -15.3, "r²SCAN": -16.2, "PBEsol": -14.6}, "principal_values_in_HSE06_MHz": [-56.2, -10.0, -9.9], "axis_of_b_in_HSE06": "0.06 0.81 -0.58", "quadrupole_coupling_eQVzz/h_MHz": {"HSE06": 3.07, "DD-PBE0": 3.07, "r²SCAN": 3.23, "PBEsol": 3.33}, "η_in_HSE06": 0.96}, {"nucleus": "⁶⁷Zn", "count": 1, "place_Å": "-2.46 2.37 -2.66", "from_the_nearest_atom_with_the_most_spin_Å": 2.27, "neighbours": "4 O at 1.91 to 2.01 Å", "spin_on_each_atom": {"HSE06": 0.017, "DD-PBE0": 0.017, "r²SCAN": 0.039, "PBEsol": 0.051}, "spin_in_its_sphere_in_HSE06": {"s": -0.007, "p": -0.006, "d": 0.03}, "isotropic_a_MHz": {"HSE06": -29.4, "DD-PBE0": -29.2, "r²SCAN": -35.1, "PBEsol": -23.2}, "axial_b_MHz": {"HSE06": 3.5, "DD-PBE0": 3.5, "r²SCAN": 5.94, "PBEsol": 6.76}, "principal_values_in_HSE06_MHz": [-34.0, -31.9, -22.4], "axis_of_b_in_HSE06": "-0.10 -0.03 1.00", "quadrupole_coupling_eQVzz/h_MHz": {"HSE06": -12.2, "DD-PBE0": -12.2, "r²SCAN": -13.1, "PBEsol": -12.8}, "η_in_HSE06": 0.59}, {"nucleus": "⁶⁷Zn", "count": 1, "place_Å": "-4.20 1.43 -0.05", "from_the_nearest_atom_with_the_most_spin_Å": 2.0, "neighbours": "4 O at 1.97 to 2.00 Å", "spin_on_each_atom": {"HSE06": 0.002, "DD-PBE0": 0.002, "r²SCAN": 0.01, "PBEsol": 0.018}, "spin_in_its_sphere_in_HSE06": {"s": -0.004, "p": -0.005, "d": 0.01}, "isotropic_a_MHz": {"HSE06": -15.7, "DD-PBE0": -15.6, "r²SCAN": -16.9, "PBEsol": -13.7}, "axial_b_MHz": {"HSE06": -1.22, "DD-PBE0": -1.23, "r²SCAN": -2.14, "PBEsol": -2.68}, "principal_values_in_HSE06_MHz": [-18.1, -14.9, -14.0], "axis_of_b_in_HSE06": "-0.26 0.88 0.39", "quadrupole_coupling_eQVzz/h_MHz": {"HSE06": 8.22, "DD-PBE0": 8.26, "r²SCAN": 7.68, "PBEsol": 6.8}, "η_in_HSE06": 0.54}, {"nucleus": "¹⁷O", "count": 1, "place_Å": "-0.88 1.46 2.00", "from_the_nearest_atom_with_the_most_spin_Å": 3.17, "neighbours": "3 In at 2.09 to 2.11 Å", "spin_on_each_atom": {"HSE06": 0.022, "DD-PBE0": 0.022, "r²SCAN": 0.046, "PBEsol": 0.067}, "spin_in_its_sphere_in_HSE06": {"s": 0.001, "p": 0.021}, "isotropic_a_MHz": {"HSE06": -5.01, "DD-PBE0": -5.01, "r²SCAN": -8.54, "PBEsol": -6.21}, "core's_part_of_a_in_HSE06_MHz": 3.34, "axial_b_MHz": {"HSE06": -4.14, "DD-PBE0": -4.06, "r²SCAN": -7.63, "PBEsol": -10.1}, "principal_values_in_HSE06_MHz": [-13.3, -0.96, -0.78], "axis_of_b_in_HSE06": "0.48 -0.27 0.83", "quadrupole_coupling_eQVzz/h_MHz": {"HSE06": 3.19, "DD-PBE0": 3.21, "r²SCAN": 2.7, "PBEsol": 2.27}, "η_in_HSE06": 0.06}, {"nucleus": "¹¹⁵In", "count": 1, "place_Å": "-0.87 -0.39 2.98", "from_the_nearest_atom_with_the_most_spin_Å": 4.83, "neighbours": "6 O at 2.09 to 2.29 Å", "spin_on_each_atom": {"HSE06": 0.0, "DD-PBE0": 0.0, "r²SCAN": 0.0, "PBEsol": 0.0}, "isotropic_a_MHz": {"HSE06": -12.4, "DD-PBE0": -11.8, "r²SCAN": -24.7, "PBEsol": -26.8}, "axial_b_MHz": {"HSE06": 0.41, "DD-PBE0": 0.41, "r²SCAN": 0.61, "PBEsol": 0.95}, "principal_values_in_HSE06_MHz": [-12.8, -12.7, -11.5], "axis_of_b_in_HSE06": "-0.17 0.88 -0.45", "quadrupole_coupling_eQVzz/h_MHz": {"HSE06": 221, "DD-PBE0": 221, "r²SCAN": 209, "PBEsol": 210}, "η_in_HSE06": 0.62}], "agreement_between_methods": {"about": "Each is against HSE06. The overlap is 1 − Σ|s − s′|/Σ(|s| + |s′|) over all atoms, and is 1 where their spins are the same. The counts and the mean are over the shells above that have a principal value of 5 MHz or more in HSE06, and the mean is of the changes' sizes, in the principal value whose axis lies nearest to that of HSE06's largest. DD-PBE0 has nearly HSE06's share of exact exchange in this host, so their agreement is little test.", "DD-PBE0": {"overlap_of_the_atoms'_spins": 1.0, "shells_with_the_same_sign_of_a": "7 of 7", "same_strongest_shell": true, "mean_change_in_the_largest_principal_value_percent": 1}, "r²SCAN": {"overlap_of_the_atoms'_spins": 0.85, "shells_with_the_same_sign_of_a": "7 of 7", "same_strongest_shell": true, "mean_change_in_the_largest_principal_value_percent": 32}, "PBEsol": {"overlap_of_the_atoms'_spins": 0.69, "shells_with_the_same_sign_of_a": "7 of 7", "same_strongest_shell": true, "mean_change_in_the_largest_principal_value_percent": 46}}, "host_crystal": {"space_group": "P2/m", "primitive_cell_Å": ["6.6346 0.0248 0.0275", "-1.6479 2.8543 0.0000", "1.6985 0.9806 8.6074"], "supercell_matrix": [[-2, -3, 1], [0, 3, -1], [-1, -3, -1]], "nearest_image_Å": 13.2}, "run_times": ["a rough start in PBEsol or PBEsol+U, an HSE06 relaxation, and the couplings in HSE06 and then in the three other methods, in VASP (167 atoms): 7,686 s on 32 vCPUs (AMD EPYC)."]}